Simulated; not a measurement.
{"subject": "Segregation of Ag in place of Co to the Σ11 (113)[1-10] symmetric tilt boundary of CoSi2 (fluorite)", "series": ["Guests in place of Co at the Σ11 (113)[1-10] symmetric tilt boundary of CoSi2 (fluorite), in which the guest changes", "Ag in place of Co at the grain boundaries of CoSi2 (fluorite), in which the boundary changes"], "method": "Plane-wave PAW r²SCAN, at a cutoff of 510 eV, with no spin–orbit coupling, zero-point energy or entropy. The periodic cell has 180 sites and one guest for every 0.94 nm² of the boundary, 8.4 Å from its images. Its size is fixed, and its second boundary, whose atoms are held, is 12.1 Å away. The learned potential PET-MAD proposed forms at the boundary from 77 starts. r²SCAN relaxed 14 of those forms, mostly the likeliest to be lowest. The perfect crystal, in a cell of 96 sites, was searched likewise. Throughout, the perfect crystal included, the guest replaces one Co atom. It may prefer another sort of site, which isn't compared here. A guest beside a vacancy wasn't tried, and a large one may lie lower there. Relaxations ran to 0.015 eV/Å, looser than the program's default, on 4 k-points with a Gaussian smearing of 0.25 eV. Each energy is a single point on 25 k-points, at a smearing of 0.15 eV, with a search for lower electronic states, extrapolated to no smearing. In those the program solves a few k-points and interpolates to the rest, which isn't its default, and the search's trials take a coarser mesh. The other cells' meshes are about as dense. The other methods are such single points on r²SCAN's lowest structures, scaled to their own volume of CoSi2: PBEsol (390 eV, lengths × 0.9993) and RPBE (390 eV, lengths × 1.0144). Neighbours are an element's atoms up to 1.25 times as far as its nearest. A Bader charge is left out where the program warned that the basins are ill-defined. A segregation energy is a form's energy less that of the guest's lowest form in the perfect crystal, so a negative one means that the boundary binds it. Whether the guest would dissolve or precipitate isn't tested.", "known_errors": "In our tests on 6 cases in conducting compounds, twice the area moved the lowest segregation energy by 0.03 eV on average (3% of the mean size, and at most 0.05 eV), and the change in the work of separation by 0.02 eV on average (2% of the mean size, and at most 0.03 eV). Harder searches on other potentials found a form over 0.05 eV lower, in the bulk or at the boundary, in 1 of 20 random cases, and on the faces in 1 of 20. The wider cells were of NiAl, RuAl and TiN, the searches were in those, ZrN and TaN, and neither had a silicide or an antisite. ", "lab_check": "Too few measurements could be compared to pass or fail our segregation energies in conducting compounds. Against the only one, a loosely measured free energy in NiAl, r²SCAN bound the guest too strongly, by 438% of the measured size.", "clean_boundary": {"method": "r²SCAN", "crystal": "fluorite", "sigma": 11, "disorientation_deg": 50.48, "energy_J_m2": 1.024, "excess_volume_A": 0.06, "work_of_separation_J_m2": 3.26, "roomiest_hole_radius_A": 2.29, "roomiest_hole_radius_in_the_bulk_A": 2.3, "repeat_in_coincidence_cells": 2, "found_by": "A search of 2,272 trials on interatomic potentials, ranked by the learned PET-MAD, varied the grains' slide, the boundary's number of atoms and its repeat, at the crystal's composition. r²SCAN relaxed the lowest candidates, and this is the lowest of those that ended soundly, or the simplest that ties with it."}, "in_the_perfect_crystal": [{"form": "in place of Co", "r²SCAN": {"site_without_the_guest": {"neighbours": "8 Si at a mean 2.30 Å", "Voronoi_volume_A3": 10.6}, "guest_to_neighbours_A": {"Si": [2.5, 2.5, 2.5, 2.5, 2.5, 2.5, 2.5, 2.5]}, "guest_Voronoi_volume_A3": 13.5, "largest_move_of_the_host_A": 0.2, "guest_Bader_charge_e": -0.97}}], "at_the_boundary": [{"form": "in place of Co, on the plane", "such_places_per_nm2": 2.13, "r²SCAN": {"site_without_the_guest": {"neighbours": "9 Si at a mean 2.47 Å and 1 Co at a mean 2.73 Å", "Voronoi_volume_A3": 12.2}, "guest_to_neighbours_A": {"Si": [2.48, 2.59, 2.62, 2.66, 2.68, 2.69, 2.69, 2.79, 2.81], "Co": [2.7]}, "guest_Voronoi_volume_A3": 15.5, "largest_move_of_the_host_A": 0.27, "segregation_energy_eV": -0.8}}, {"form": "in place of Co, on the plane (the roomiest site)", "such_places_per_nm2": 2.13, "r²SCAN": {"site_without_the_guest": {"neighbours": "9 Si at a mean 2.48 Å and 1 Co at a mean 2.73 Å", "Voronoi_volume_A3": 12.2}, "guest_to_neighbours_A": {"Si": [2.52, 2.59, 2.6, 2.62, 2.63, 2.7, 2.75, 2.75, 2.8], "Co": [2.71]}, "guest_Voronoi_volume_A3": 15.2, "largest_move_of_the_host_A": 0.25, "segregation_energy_eV": -0.72}}, {"form": "in place of Co, 0.6 Å from the plane", "such_places_per_nm2": 2.13, "r²SCAN": {"site_without_the_guest": {"neighbours": "7 Si at a mean 2.35 Å and 5 Co at a mean 2.65 Å", "Voronoi_volume_A3": 10.9}, "guest_off_that_site_A": 0.76, "guest_to_neighbours_A": {"Si": [2.46, 2.48, 2.54, 2.6, 2.77, 2.77, 2.91, 2.98, 3.06], "Co": [2.61, 2.63, 2.95, 3.0, 3.26]}, "guest_Voronoi_volume_A3": 14.3, "largest_move_of_the_host_A": 0.52, "segregation_energy_eV": -0.52}}, {"form": "in place of Co, 3.6 Å from the plane", "such_places_per_nm2": 2.13, "r²SCAN": {"site_without_the_guest": {"neighbours": "8 Si at a mean 2.33 Å and 1 Co at a mean 2.54 Å", "Voronoi_volume_A3": 10.6}, "guest_to_neighbours_A": {"Si": [2.45, 2.49, 2.5, 2.55, 2.58, 2.58, 2.67, 2.67], "Co": [2.55]}, "guest_Voronoi_volume_A3": 14.1, "largest_move_of_the_host_A": 0.37, "guest_Bader_charge_e": -0.69, "segregation_energy_eV": -0.14}}, {"form": "in place of Co, 3.5 Å from the plane", "such_places_per_nm2": 2.13, "r²SCAN": {"site_without_the_guest": {"neighbours": "8 Si at a mean 2.31 Å", "Voronoi_volume_A3": 10.8}, "guest_to_neighbours_A": {"Si": [2.49, 2.49, 2.5, 2.5, 2.5, 2.53, 2.53, 2.59]}, "guest_Voronoi_volume_A3": 13.9, "largest_move_of_the_host_A": 0.28, "guest_Bader_charge_e": -0.86, "segregation_energy_eV": 0.08}}, {"form": "in place of Co, 3.5 Å from the plane", "such_places_per_nm2": 2.13, "r²SCAN": {"site_without_the_guest": {"neighbours": "8 Si at a mean 2.31 Å", "Voronoi_volume_A3": 10.7}, "guest_to_neighbours_A": {"Si": [2.46, 2.48, 2.51, 2.52, 2.52, 2.53, 2.53, 2.56]}, "guest_Voronoi_volume_A3": 13.8, "largest_move_of_the_host_A": 0.27, "guest_Bader_charge_e": -0.88, "segregation_energy_eV": 0.13}}, {"form": "in place of Co, 2.1 Å from the plane (the tightest site)", "such_places_per_nm2": 2.13, "r²SCAN": {"site_without_the_guest": {"neighbours": "8 Si at a mean 2.30 Å and 1 Co at a mean 2.62 Å", "Voronoi_volume_A3": 10.3}, "guest_to_neighbours_A": {"Si": [2.39, 2.45, 2.47, 2.5, 2.53, 2.54, 2.55, 2.56], "Co": [2.64]}, "guest_Voronoi_volume_A3": 13.1, "largest_move_of_the_host_A": 0.29, "segregation_energy_eV": 0.89}}], "lowest_form": {"segregation_energy_eV": {"r²SCAN": -0.8, "PBEsol": -0.76, "RPBE": -0.79}, "agreement": "The methods agree on the sign. In r²SCAN, PBEsol and RPBE the boundary binds the guest. They span 0.04 eV, or 5% of the largest."}, "cohesion": {"method": "The cell is parted at the weakest cut that was found for the clean boundary (others may be as weak) by 13 Å of vacuum, with a dipole correction, and relaxed. The change in the work of separation is the guest's energy on the faces less that in its lowest form at the boundary (Rice and Wang's measure), so a positive one strengthens it and a negative one embrittles it. This is ideal brittle parting, with no plasticity, and it matters only as far as the guest gathers there. r²SCAN relaxed 3 of the potential's forms on the faces.", "lab_check": "Too few measurements could be compared to pass or fail our changes to cohesion in conducting compounds. r²SCAN had the right sign for 0 of 2 guests that mechanical tests find to strengthen NiAl's boundaries, or for 2 of 2 with the guest left where the cut finds it. No other compound was checked.", "doubts": ["Some of these results are doubtful; see the notes after them."], "with_the_guest_in_its_lowest_form_on_or_just_under_either_face": {"form": "in place of Co, in the outermost plane of a face that ends in Co and Si", "r²SCAN": {"site_without_the_guest": {"neighbours": "5 Si at a mean 2.28 Å"}, "guest_off_that_site_A": 0.35, "guest_to_neighbours_A": {"Si": [2.51, 2.58, 2.6, 2.63, 2.63]}, "largest_move_of_the_host_A": 0.32, "guest_Bader_charge_e": -0.25, "change_in_work_function_eV": -0.1, "segregation_energy_eV": -2.51}, "change_in_work_of_separation_eV_per_guest": {"r²SCAN": -1.71, "PBEsol": -1.66, "RPBE": -1.61}, "at_this_coverage": {"r²SCAN": {"J_m2": -0.29, "percent_of_the_clean_work": -9.0}}, "agreement": "The methods agree on the sign. In r²SCAN, PBEsol and RPBE it lowers the work of separation of the boundary. They span 0.10 eV, or 6% of the largest."}, "with_the_guest_left_where_that_cut_finds_it": {"form": "in place of Co, in the outermost plane of a face that ends in Co and Si", "r²SCAN": {"site_without_the_guest": {"neighbours": "5 Si at a mean 2.24 Å and 1 Co at a mean 2.61 Å"}, "guest_off_that_site_A": 0.56, "guest_to_neighbours_A": {"Si": [2.53, 2.54, 2.59, 2.75, 2.79], "Co": [2.75]}, "largest_move_of_the_host_A": 0.59, "guest_Bader_charge_e": -0.15, "change_in_work_function_eV": -0.12, "segregation_energy_eV": -2.26}, "change_in_work_of_separation_eV_per_guest": {"r²SCAN": -1.46, "PBEsol": -1.31, "RPBE": -1.36}, "at_this_coverage": {"r²SCAN": {"J_m2": -0.25, "percent_of_the_clean_work": -7.7}}, "agreement": "The methods agree on the sign. In r²SCAN, PBEsol and RPBE it lowers the work of this parting, which isn't the easiest. They span 0.15 eV, or 10% of the largest."}, "notes_on_the_results": {"doubts": ["In r²SCAN, on the faces, the cell without the guest is magnetic, which may be an artefact.", "So its faces are metastable, and the value of a guest that disturbs them is unsure by up to about 0.6 eV."]}}, "structure": {"about": "The lowest form at the boundary, relaxed in r²SCAN, in Å, from the guest outwards. The boundary is normal to z.", "cell": [[9.397, 6.233, 0.0], [-5.638, 6.233, 0.0], [0.0, 0.0, 24.167]], "atoms": "Ag 0.00 0.00 0.00; Si -0.27 -2.46 0.02; Si 1.95 0.70 1.56; Si -0.05 2.37 1.11; Si -1.99 0.75 1.61; Si 1.92 0.83 -1.67; Si -0.03 2.43 -1.15; Si -0.02 -1.08 2.47; Co -1.87 -1.38 -1.38; Si 0.01 -0.91 -2.64; Si -2.01 0.90 -1.74; Co -3.68 0.25 -0.09; Co 3.75 0.26 -0.09; Co -0.07 -3.18 -2.13; Co -0.05 -3.34 2.06; Co 1.85 -0.40 3.51; Co -1.91 -0.40 3.51; Co 1.84 2.98 2.02; Co 1.85 -0.24 -3.66; Co -1.92 3.05 2.04; Co -1.94 -0.26 -3.66; Si -3.61 -2.14 0.01; Co 1.82 3.14 -2.11; Co -1.89 3.16 -2.12; Si 1.84 -3.70 -1.15; Si 3.79 -2.11 0.01; Si 1.75 4.07 0.01; Si 3.66 -0.81 -2.48; Si 3.73 -0.94 2.32; Si -1.92 -3.91 -1.18; Si -3.79 -0.95 2.29; Si 3.75 2.38 1.07; Si -1.93 -4.00 1.12; Si -3.79 2.36 1.08; Si 1.85 -2.54 -3.39; Si 1.84 -2.68 3.29; Si -3.86 -0.82 -2.46; Si 3.72 2.56 -1.15; Si -1.92 -2.69 3.30; Si -1.93 -2.58 -3.45; Si -0.03 0.18 4.78; Si 1.85 1.86 4.05; Si -1.91 1.87 4.05; Si -0.02 3.59 3.29; Si -0.05 0.33 -4.91; Si 1.83 2.01 -4.17; Si -1.92 2.01 -4.18; Co -0.05 4.85 -1.33; Si -0.03 3.69 -3.45; Co -3.76 -3.08 -2.10; Co -3.77 -3.21 2.02; Co -0.03 2.43 5.25; Si 5.57 0.67 1.46; Si -5.65 0.58 1.36; Si 5.55 0.88 -1.62; Si -5.65 0.70 -1.50; Si -0.05 -4.24 -4.18; Co -0.04 2.57 -5.39; Si -0.04 -4.39 4.08; Si 1.85 5.28 2.28; Si 3.74 0.18 4.74; Si 1.84 -1.52 5.58; Si -3.80 0.17 4.73; Si -1.91 -1.52 5.57; Si 3.73 3.57 3.27; Si 1.84 -1.37 -5.71; Si 3.74 0.32 -4.89; Si -1.92 -1.38 -5.72; Si -3.80 0.32 -4.89; Si 3.72 3.71 -3.38; Si 1.91 5.44 -2.43; Co -1.97 -6.06 -0.06; Co 5.61 -0.37 3.47; Co -5.67 -0.39 3.45; Co 5.60 -0.23 -3.61; Co -5.67 -0.24 -3.62; Co 1.84 -3.66 -5.36; Co -1.91 -3.82 5.27; Co -1.92 -3.68 -5.40; Co -0.03 -0.94 6.77; Co 3.73 2.43 5.24; Co -3.79 2.42 5.26; Co -0.04 -0.80 -6.88; Co 3.72 2.58 -5.35; Si 5.61 1.88 4.04; Si -0.03 -3.24 6.44; Si 5.60 2.01 -4.16; Si -0.03 -3.10 -6.58; Si -0.03 4.74 5.55; Si 1.85 2.99 6.43; Si -1.91 3.00 6.43; Si -0.04 1.32 7.24; Si -0.04 4.87 -5.69; Si 1.85 3.13 -6.57; Si -1.92 3.14 -6.57; Si -0.03 1.46 -7.39; Co 3.73 -0.93 6.73; Co -3.80 -0.93 6.73; Co 3.72 -0.79 -6.86; Co -3.80 -0.79 -6.87; Si -1.92 -5.92 -4.87; Si -1.91 -6.07 4.74; Si -5.68 -1.50 5.54; Si -3.80 -3.24 6.43; Si -5.68 -1.36 -5.68; Si 1.85 -0.37 7.95; Si -1.92 -0.37 7.95; Si -3.80 -3.10 -6.57; Si 3.73 1.32 7.24; Si 1.85 -0.22 -8.07; Si -3.79 1.31 7.25; Si -1.92 -0.23 -8.07; Si 3.72 1.47 -7.37; Si -3.80 1.46 -7.38; Co 1.85 5.29 6.76; Co 1.85 1.87 8.49; Co -1.91 1.88 8.49; Co 1.84 5.44 -6.86; Si -1.92 -4.92 7.25; Si -0.03 -2.08 8.73; Si -1.91 -4.78 -7.40; Si -0.03 -1.94 -8.85; Co -1.92 2.02 -8.63; Co 1.85 2.02 -8.66; Co -0.03 -4.37 8.50; Co -0.03 -4.22 -8.66; Si 3.72 -2.04 8.67; Si -3.80 -2.04 8.67; Si 5.60 -0.37 7.95; Si -5.67 -0.37 7.95; Si 3.71 -1.94 -8.83; Si -3.81 -1.94 -8.83; Si 5.60 -0.23 -8.07; Si 1.85 4.15 8.73; Si -5.68 -0.23 -8.06; Si 0.04 2.43 9.67; Si 1.85 4.30 -8.84; Si -0.03 2.57 -9.82; Co 1.87 -1.47 10.00; Co -1.94 -1.52 9.98; Co 1.85 -1.32 -10.08; Co -1.93 -1.38 -10.06; Co 5.60 1.87 8.49; Co 5.60 2.02 -8.63; Si 1.76 -3.78 9.69; Si -1.84 -3.80 9.67; Si 3.64 2.45 9.68; Si 1.84 -3.63 -9.83; Si -1.91 -3.66 -9.82; Si -1.89 0.76 10.47; Si 1.83 0.90 10.59; Si 3.72 2.60 -9.83; Si -1.91 0.96 -10.62; Si 1.83 1.01 -10.72; Si -0.04 -0.90 10.93; Si -0.05 -0.71 -11.00; Co -0.06 4.71 9.98; Co -0.04 4.85 -10.06; Co -1.92 3.03 10.75; Si 3.72 -0.74 10.93; Co -5.65 -1.47 10.00; Si -3.79 -0.74 10.93; Si 3.73 -0.64 -10.97; Si -3.78 -0.64 -10.97; Co -5.67 -1.32 -10.08; Co -3.80 -3.20 10.75; Si 5.63 0.76 10.47; Si 5.61 0.96 -10.62; Si -5.69 0.90 10.59; Co -0.11 1.40 11.99; Si -5.68 1.01 -10.72; Si 1.84 5.33 10.93; Si 1.83 5.52 -11.00; Si 1.97 -2.40 -12.07; Si -2.04 -2.43 -12.07; Si -0.16 3.80 -12.07; Co -3.73 1.46 12.04; Co 3.78 1.46 12.04; Co -1.99 -4.83 11.99; Si 3.85 3.83 -12.07"}, "run_times": ["relaxations with the learned potential PET-MAD, which propose the guest's sites, 3 runs (96 to 180 atoms): 70 to 796 s each on 16 vCPUs (AMD EPYC).", "r²SCAN relaxation, 19 runs (96 to 180 atoms): 70 to 534 s each on 8 vCPUs (AMD EPYC, Intel Xeon).", "r²SCAN single point, with a search for lower electronic states, in the DFT code, 2 runs (96 atoms): 477 to 689 s each on 8 vCPUs (AMD EPYC, Intel Xeon).", "PBEsol stresses of the perfect crystal, for its lattice, in the DFT code (3 atoms): 6 s on 16 vCPUs (AMD EPYC).", "PBEsol single point, with a search for lower electronic states, in the DFT code, 2 runs (96 atoms): 176 to 221 s each on 8 vCPUs (AMD EPYC).", "RPBE stresses of the perfect crystal, for its lattice, in the DFT code (3 atoms): 6 s on 16 vCPUs (AMD EPYC).", "RPBE single point, with a search for lower electronic states, in the DFT code, 2 runs (96 atoms): 163 to 411 s each on 8 vCPUs (AMD EPYC, Intel Xeon).", "r²SCAN single point, with a search for lower electronic states, in the DFT code, 13 runs (180 atoms): 57 to 128 s each on one H200.", "PBEsol single point, with a search for lower electronic states, in the DFT code, 5 runs (180 atoms): 21 to 38 s each on one H200.", "RPBE single point, with a search for lower electronic states, in the DFT code, 4 runs (180 atoms): 23 to 44 s each on one H200.", "r²SCAN relaxation (180 atoms): 28 s on one H100.", "r²SCAN relaxation, 7 runs (180 atoms): 16 to 50 s each on one H200.", "RPBE single point, with a search for lower electronic states, in the DFT code (180 atoms): 41 s on one H100."]}